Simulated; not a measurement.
{"material": "amorphous Zn₅₁In₃₇Ge₁₂ oxide", "family": "amorphous oxide semiconductors", "design": {"base": "Zn", "second": "In", "second_percent": 37, "third": "Ge", "third_percent": 12, "fourth": null, "fourth_percent": 0}, "nominal_atomic_percent": {"Ge": 5.21, "In": 16.05, "O": 56.62, "Zn": 22.13}, "method": "The learned potential PET-MAD-S 1.6 cooled 6 melts of about 100 atoms (starting temperature 2900 to 3300 K) at 64 to 73 K/ps, with its pressure corrected to DFT's, to 45% of their starting temperature, and then to 300 K in a few ps. r²SCAN+rVV10 then relaxed each glass's atoms and volume at 0 K. Springs kept the hot anions from pairing. So fast a quench leaves more disorder than a real glass has, and the composition may really crystallise or unmix. VASP then calculated the cells in r²SCAN+rVV10 at one k-point, without spin. A cell counts as relaxed if no force is over 0.15 eV/Å. A learned potential proposes how the ions follow a strain or a field, and directions in which it slides are pinned. That can leave one cell's modulus a fifth too high. The moduli are Voigt's averages, an upper bound. Neighbours are counted within 1.32 times the cation's usual distance to its three nearest anions, and their means are over the cations. The mean bond length averages each kind of bond's median. The formation energy is from the elements' crystals and molecules, whose runs had their own cutoff and k-meshes, with no correction. The electrons' responses are plain r²SCAN's. ε∞ is from our DFT code, by perturbation theory on a 3×3×3 mesh, with the cells as VASP had relaxed them. The ions' part of κ is VASP's, with Born charges from a finite field at one k-point. The spectrum is VASP's, of independent electrons on a 3×3×3 mesh, with the empty bands raised by HSE06's shift. Tauc's line is fitted where α is 30,000 to 200,000 per cm, and no gap is given where it ends well below the cells' lowest transitions. The index is at 633 nm, from our DFT code's ε∞, with that spectrum's dispersion.", "check_against_measurements": {"summary": "Against measurements on dense films and bulk glasses of oxides and oxynitrides, this method's mean error, and its root-mean-square error in a change, were: density 1% low and 5% (45 cases); Young's modulus 18% low and 21% (29 cases); index 1% high and 3% (34 cases); dielectric constant κ 3% low and 37% (76 cases); Tauc gap 13% low and 23% (31 cases, and 1 with no value). Over amorphous materials of all sorts, they were 1% high and 2% for 50 bond lengths, and 1% high and 13% for 53 coordination numbers. No formation energy or thermal conductivity was compared. Those cases had ε∞ from VASP's finite field at one k-point, so the index and κ with our DFT code's ε∞ haven't been compared with measurements.", "properties": {"density": {"bar": "met", "least_change_taken_as_resolved": "12%"}, "Young's modulus": {"bar": "missed, with an error in a change of 21% (23% among films), against a bar of 11% and 64% for predicting no change", "least_change_taken_as_resolved": "26%"}, "refractive index": {"bar": "missed, with an error in a change of 4.1% among films, against a bar of 3.5% and 19% for predicting no change", "least_change_taken_as_resolved": "7%"}, "dielectric constant κ": {"bar": "missed, with an error in a change of 37% (45% among films), against a bar of 15% and 90% for predicting no change", "least_change_taken_as_resolved": "57%"}, "mean bond length": {"bar": "missed, with an error in a change of 2.7% among films, against a bar of 2% and 22% for predicting no change", "least_change_taken_as_resolved": "4%"}, "mean coordination number": {"bar": "missed, with an error in a change of 13% (15% among films), against a bar of 10% and 69% for predicting no change", "least_change_taken_as_resolved": "17%"}}}, "density_g_per_cm3": {"mean": 5.97, "standard_error": 0.057, "cells": 6}, "youngs_modulus_gpa": {"mean": 95.441, "standard_error": 2.941, "cells": 6}, "refractive_index": {"mean": 2.113, "standard_error": 0.01, "cells": 4}, "static_dielectric_constant": {"mean": 13.361, "standard_error": 0.403, "cells": 4}, "mean_coordination": {"mean": 4.722, "standard_error": 0.046, "cells": 6}, "mean_bond_length_angstrom": {"mean": 2.037, "standard_error": 0.002, "cells": 6}, "formation_energy_ev_per_atom": {"mean": -1.679, "standard_error": 0.003, "cells": 6}, "reuss_lower_bound_on_youngs_modulus_gpa": 90.201, "neighbours": {"Ge": {"O": {"number": 4.161, "median_distance_angstrom": 1.767}}, "In": {"O": {"number": 5.49, "median_distance_angstrom": 2.154}}, "O": {"Ge": {"number": 0.382, "median_distance_angstrom": 1.767}, "In": {"number": 1.559, "median_distance_angstrom": 2.154}, "Zn": {"number": 1.678, "median_distance_angstrom": 1.989}}, "Zn": {"O": {"number": 4.295, "median_distance_angstrom": 1.989}}}, "notes_on_the_results": {"remarks": ["HSE06's highest filled and lowest empty levels at Γ, which may be a defect's, lie 2.27, 2.28, 2.15, 2.40 eV apart in the cells. It puts the six levels on each side of the gap 1.21 eV further apart, on average, than r²SCAN does.", "No Tauc gap is given, since the fitted line ends below the cells' lowest transitions.", "The cells' own indices are 2.099, 2.099, 2.141, 2.111, and those cells' mean density is 5.956 g/cm³."]}, "run_times": ["r²SCAN response to a field in our DFT code, 4 runs (99 to 102 atoms): 27 to 34 s each on one H100."]}